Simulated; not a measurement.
{"formula": "Sr7Ru6O21", "space_group": "R3", "property": "surface energy and work function", "of": {"face": "(0 1 -1 2)", "terminations": ["SrO (out of SrO2), with SrO2 at 0.26 Å and Ru at 0.68 Å beneath it as cut", "O (out of SrO2), with Ru at 0.35 Å beneath it as cut"]}, "method": {"name": "r²SCAN on a slab", "program": "dft", "known_error": "In our r²SCAN tests on four faces of Fe and Ni, work functions were 0.25 to 1.0 eV too low, and Fe's mean surface energy matched measurement; other magnets' are untested."}, "notes": ["The slab was started in the crystal's magnetic order, and no other was tried at the face.", "The surface stress is rough: in our test on one face of a metal, it went from 0.8 to 1.9 N/m with the mesh and the thickness.", "The moments are sizes, for each element's outermost atoms, however deep those lie. Each is within a sphere whose radius is about 0.4 of its atom's shortest bond, so a change in that bond at the face changes the value by that alone.", "The cut shares one plane's atoms unevenly between the two sides, and a face that ends in a whole plane can have very different values.", "The cut breaks 29.0 Sr–O (2.53 to 3.04 Å) and 6.7 Ru–O (1.92 to 2.11 Å) bonds per nm², for the two new faces together.", "The slab's two sides differ, so its energy and stress are their means, and any pair of numbers is in the order of the terminations.", "The slab is bare and stoichiometric. A learned potential (PET-OMat) chose its cut and starting positions, from which r²SCAN relaxed it, with its middle held. A reconstruction may have been missed, and no other thickness was tried.", "The remaining notes are on the crystal's structure and ground state.", "Without a U, r²SCAN can turn an insulating oxide or halide with moments into a metal.", "r²SCAN can give a metal moments that are too large, or that the real one lacks, and can choose the wrong order."], "caution": "Some of these results are doubtful; see the notes after them.", "structure": {"cell": {"a": 5.566, "c": 47.293}, "sites": [["Sr", "3a", 0, 0, 0], ["Sr", "3a", 0, 0, 0.0852], ["Sr", "3a", 0, 0, 0.2323], ["Sr", "3a", 0, 0, 0.468], ["Sr", "3a", 0, 0, 0.6156], ["Sr", "3a", 0, 0, 0.7021], ["Sr", "3a", 0, 0, 0.8503], ["Ru", "3a", 0, 0, 0.1601], ["Ru", "3a", 0, 0, 0.3055], ["Ru", "3a", 0, 0, 0.3956], ["Ru", "3a", 0, 0, 0.5405], ["Ru", "3a", 0, 0, 0.7788], ["Ru", "3a", 0, 0, 0.9222], ["O", "9b", 0.0034, 0.5333, 0.991], ["O", "9b", 0.004, 0.4616, 0.6107], ["O", "9b", 0.0035, 0.5483, 0.4705], ["O", "9b", 0.1215, 0.3348, 0.1841], ["O", "9b", 0.1241, 0.7883, 0.5641], ["O", "9b", 0.128, 0.3361, 0.4234], ["O", "9b", 0.1371, 0.8003, 0.0431]], "relaxed_in": "r²SCAN", "starting_structure": "a guess, made by putting other elements into another crystal's structure, and relaxing or resizing it with learned potentials", "slab": {"atoms": 102, "thickness_A": 14.2, "surface_cell": {"a": 5.57, "b": 16.09, "gamma": 90.0}}}, "values": {"mean_surface_energy_J_per_m2": 1.23, "work_function_eV": [3.34, 4.3], "mean_tensile_surface_stress_averaged_over_directions_N_per_m": 0.2, "outer_atoms_move_out_from_slab_middle_A": [{"Sr": -0.26, "O": -0.12}, {"O": 0.58}], "moment_within_spheres_of_topmost_atoms_μB": [{"Ru": 1.08}, {"Ru": 0.22}], "their_moment_within_spheres_in_the_crystal_μB": [{"Ru": 1.12}, {"Ru": 1.12}]}, "ground_state": {"method": "r²SCAN", "program": "dft", "energy_above_hull_meV_per_atom": 4, "magnetic_order": "ferrimagnetic"}, "notes_on_the_results": {"notes": ["Relaxing moves O atoms by up to 1.5 Å, so the values are of a face that has rearranged, and may no longer end as it was cut.", "Another cut of this face gives 1.18 J/m², as the mean of its two sides.", "The remaining notes are on the crystal's structure and ground state.", "The crystal's structure is within 0.1 Å of space group R32.", "The crystal's relaxation began in space group R-3 with 34 atoms in the primitive cell, and didn't keep that symmetry.", "The ground state leaves out spin–orbit coupling, which is strong on Ru, and can change or remove the moments, and with them the order and any gap."]}, "run_times": {"this_property": ["The learned potential PET-OMat, first guess at the structure, which DFT may not use (34 atoms): 10 s on 4 vCPUs (AMD EPYC).", "The learned potential PET-OMat, screening and relaxations of candidate slabs, 6 runs: from 8 s (at most 96 atoms) to 9.6 min (at most 163 atoms, 12 faces) on 16 vCPUs, summing to 18 min.", "r²SCAN relaxation in a fixed cell, 4 runs (spin-polarised, cell with vacuum): from 50 s (34 atoms, 49 k-points, 6 steps) to 29 min (102 atoms, 21 k-points, 15 steps) on 16 vCPUs (AMD EPYC), summing to 65 min.", "r²SCAN single point, 7 runs (spin-polarised): from 62 s (34 atoms, 100 k-points, cell with vacuum) to 19 min (102 atoms, 40 k-points, cell with vacuum) on 16 vCPUs (AMD EPYC), summing to 73 min.", "Together these used 42 vCPU-hours.", "These runs were for 4 cuts of its faces together."]}}